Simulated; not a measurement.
{"guest": "Sb", "face": "Mo₃Si(110)", "about": "Sb in place of Si, from the face inwards. That bears on whether it gathers at the face of a growing film of Mo3Si, or is buried in it. The face was cut from the crystal with a = 4.89 Å, with Si outermost.", "method": "Plane-wave PAW DFT in VASP 6.6.1, with its usual datasets at 450 eV. rev-vdW-DF2 made the structures, from the proposals of the learned potential PET-MAD. RPBE, BEEF-vdW and r²SCAN+rVV10 are single points on those, with all lengths scaled to each one's own lattice. The face is an ideal one, in a small cell with no other defect, and energies are electronic unless they say otherwise. The slab is Mo36Si16, 10.1 Å thick with its lowest 16 atoms held, in a cell of 0.68 nm² by 23.9 Å. Its k-mesh is 3×3 for structures and 4×4 shifted for energies, which are extrapolated from a Gaussian smearing of 0.2 eV, and have a dipole correction. The slab's runs have no spin, and each state was tested for a magnet from one start in rev-vdW-DF2. Against rev-vdW-DF2's, lengths are +0.8% in RPBE, +0.4% in BEEF-vdW, -0.2% in r²SCAN+rVV10. The guest is counted from SbH3 less 3/2 H2, in the gas, and the atom that it replaces from solid Si, which needn't be in equilibrium with this compound.", "search": "One Si atom was replaced in each of 2 of its planes. At each site, PET-MAD relaxed 32 starts up to 1.5 Å off the site, and DFT the lowest one or two that stayed within 2.4 Å of it and left the other atoms on theirs. Any structure in which whole planes of the film had slid was set aside, even if lower, since these values are for the unfaulted film. The guest may be lower between the atoms, on top of the face, or where a neighbour has filled the site, none of which is sought here, and nor is any barrier.", "known_errors": ["Our check against measurements, mostly quoted ones, had only lone atoms in pure metals, with no halogen and only two on a lattice site. It added the interstitials' zero-point energies. For the deepest H's energy against the enthalpy of solution in the bulk, in 14 cases (H), rev-vdW-DF2 was off by a mean 0.11 eV (24% of their mean size), and by 21% in the changes between them, which met our mark. The first figure is 42% in RPBE, 52% in BEEF-vdW and 23% in r²SCAN+rVV10. For the face's state against the deepest, beside the enthalpy of segregation, in 15 cases (C, S, Si and H), rev-vdW-DF2 was off by a mean 0.29 eV (23% of their mean size), and by 56% in the changes between them, which missed our mark. The first figure is 25% in RPBE, 25% in BEEF-vdW and 30% in r²SCAN+rVV10. Those on a lattice site were off by 0.70 eV (50%) and 0.75 eV (79%), against measurements that we had marked beforehand as weak.", "In random samples, the differences between a case's states and tops moved by a mean 0.01 eV (1% of their mean size) and at most 0.10 eV, in 174 cases, with two more k-points each way in rev-vdW-DF2. Lone atoms' formation energies then moved by a mean 0.01 eV (1% of their mean size) and at most 0.14 eV, in 171 cases. The Bader charges' grid wasn't tested.", "Our DFT code, a second code with its own datasets, differed on the energies between states and tops by a mean 0.02 eV (1% of their mean size) and at most 0.14 eV, in 122 cases, and in r²SCAN+rVV10 by a mean 0.02 eV (1% of their mean size) and at most 0.15 eV, in 122 cases. It didn't repeat the formation energies.", "On lattice sites, a larger slab moved those differences in rev-vdW-DF2 by a mean 0.11 eV (13% of their mean size) and at most 0.53 eV, in 18 cases, and the formation energies by a mean 0.09 eV (5% of their mean size) and at most 0.59 eV, in 20 cases.", "Between the atoms, a larger slab moved those differences in rev-vdW-DF2 by a mean 0.08 eV (4% of their mean size) and at most 0.37 eV, in 9 cases, and the formation energies by a mean 0.05 eV (4% of their mean size) and at most 0.20 eV, in 9 cases.", "With three times the starts, on the same potential, 1 of 119 states and 1 of 15 tops were new or over 0.05 eV lower."], "sites": [{"site_under_the_outermost_atoms_Å": 0.0, "the_guest_lies": "in the site", "formation_energy_eV": {"rev-vdW-DF2": -1.96, "RPBE": -1.44, "BEEF-vdW": -1.84, "r²SCAN+rVV10": -1.92, "range": "0.52 eV, 29% of their mean size", "signs": "agree"}, "energy_over_that_at_3.2_Å_eV": {"rev-vdW-DF2": -2.34, "RPBE": -2.33, "BEEF-vdW": -2.36, "r²SCAN+rVV10": -2.41, "range": "0.08 eV, 3% of their mean size", "signs": "agree"}, "in_rev-vdW-DF2": {"move_off_the_site_Å": 0.48, "height_over_the_clean_face's_outermost_atoms_Å": 0.47, "nearest_neighbours_Å": {"Mo": [2.83, 2.84, 2.91, 2.93, 2.93, 3.02]}, "bader_charge_e": -0.35, "largest_move_of_a_film_atom_Å": 0.11, "it_and_its_neighbours_Å": "Sb 0.00 0.00 0.47; Mo -0.75 -2.52 -0.60; Mo 2.12 1.54 -0.60; Mo 0.79 -0.56 -2.27; Mo -0.70 1.99 -1.56; Mo -2.11 -0.01 -1.56; Mo 2.30 -1.63 -0.61"}}, {"site_under_the_outermost_atoms_Å": 3.2, "the_guest_lies": "in the site", "formation_energy_eV": {"rev-vdW-DF2": 0.38, "RPBE": 0.89, "BEEF-vdW": 0.52, "r²SCAN+rVV10": 0.48, "range": "0.51 eV, 90% of their mean size", "signs": "agree"}, "in_rev-vdW-DF2": {"move_off_the_site_Å": 0.05, "height_over_the_clean_face's_outermost_atoms_Å": -3.18, "nearest_neighbours_Å": {"Mo": [2.72, 2.79, 2.79, 2.8, 2.8, 2.8, 2.82, 2.83, 2.83, 2.83, 2.83, 2.87]}, "bader_charge_e": -0.39, "largest_move_of_a_film_atom_Å": 0.14, "it_and_its_neighbours_Å": "Sb 0.00 0.00 -3.18; Mo -2.11 1.49 -2.30; Mo 2.18 -0.02 -1.43; Mo 0.74 -2.05 -1.43; Mo -0.74 -2.54 -4.08; Mo 2.15 1.55 -4.08; Mo 2.16 -1.53 -4.10; Mo 0.75 -0.53 -5.85; Mo 0.63 2.62 -2.32; Mo -2.26 -1.47 -2.32; Mo -2.17 0.02 -5.00; Mo -0.74 2.04 -5.00; Mo -0.70 0.50 -0.45"}}], "run_times": ["rev-vdW-DF2 single points on a crystal at several volumes in VASP, 2 runs (2 to 8 atoms): 395 to 710 s each on 16 vCPUs (AMD EPYC).", "RPBE single points on a crystal at several volumes in VASP, 2 runs (2 to 8 atoms): 23 to 120 s each on 16 vCPUs (AMD EPYC).", "BEEF-vdW single points on a crystal at several volumes in VASP, 2 runs (2 to 8 atoms): 395 to 517 s each on 16 vCPUs (AMD EPYC, Intel Xeon).", "r²SCAN+rVV10 single points on a crystal at several volumes in VASP, 2 runs (2 to 8 atoms): 367 to 455 s each on 16 vCPUs (AMD EPYC).", "a search with the learned potential PET-MAD, 3 runs (52 atoms): 30 to 69 s each on 16 vCPUs (AMD EPYC, Intel Xeon).", "rev-vdW-DF2 relaxation of a slab in VASP, with the learned potential PET-MAD choosing the steps, 4 runs (52 atoms): 652 to 1,158 s each on 16 vCPUs (AMD EPYC, Intel Xeon).", "rev-vdW-DF2 single point on a slab in VASP, with Bader's charges by critic2, 3 runs (52 atoms): 709 to 1,062 s each on 16 vCPUs (AMD EPYC, Intel Xeon).", "RPBE, BEEF-vdW and r²SCAN+rVV10 single points on a slab in VASP, 3 runs (52 atoms): 2,684 to 3,582 s each on 16 vCPUs (AMD EPYC).", "rev-vdW-DF2 test for spin in VASP, 3 runs (52 atoms): 1,137 to 1,571 s each on 16 vCPUs (AMD EPYC, Intel Xeon).", "rev-vdW-DF2 relaxation of a molecule, and its single points in four functionals, in VASP, 2 runs (2 to 4 atoms): 132 to 213 s each on 16 vCPUs (AMD EPYC)."]}